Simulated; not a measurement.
{"formula": "Ta2MoS6", "space_group": "Cm", "property": "Bader charges", "method": {"name": "r²SCAN+rVV10, with Bader's analysis of the density", "program": "our DFT code", "known_error": "In our tests on over 100 crystals, our DFT code's and VASP's mean charges of an element differed by 0.01 e in the median, and by about 0.3 e at most, in perchlorates, where our DFT code's match a calculation with all the electrons."}, "notes": ["A Bader charge is not an oxidation state: in a salt it's usually smaller, and in an alloy it also counts how the atoms share the space.", "Our own script averages the atoms' charges, and gives any maximum of the density on a bond between two like atoms of a non-metal or metalloid to those atoms.", "Electrons between the atoms, as in an electride, count as an atom's unless the density has a maximum there.", "The values leave out spin–orbit coupling."], "caution": "The crystal's structure or ground state is in some doubt; see the notes after the results.", "structure": {"cell": {"a": 5.684, "b": 9.848, "c": 6.395, "beta": 107.27}, "sites": [["Ta", "4b", 0, 0.1666, 0], ["Mo", "2a", 0.5004, 0, -0.0001], ["S", "2a", 0.0867, 0, 0.7462], ["S", "2a", 0.2558, 0, 0.2531], ["S", "4b", 0.0797, 0.3354, 0.7461], ["S", "4b", 0.2492, 0.3354, 0.2532]], "relaxed_in": "r²SCAN+rVV10", "starting_structure": "a calculated one from the Materials Project"}, "values": {"mean_charges_e": {"Ta": 1.88, "Mo": 1.29, "S": -0.84}, "mean_basin_volumes_Å3": {"Ta": 12.3, "Mo": 13.1, "S": 22.2}}, "ground_state": {"method": "r²SCAN+rVV10", "program": "our DFT code", "energy_above_hull_meV_per_atom": 15, "magnetic_order": "antiferromagnetic"}, "notes_on_the_results": {"notes": ["The remaining notes are on the crystal's structure and ground state.", "Only some starts reach its moments, and DFT often gives such a metal moments that the real one lacks, so this one's may not be real."]}, "run_times": {"this_property": ["Our DFT code, r²SCAN+rVV10 single point with Bader charges, 2 runs (18 atoms, 360 k-points, spin-polarised): 5.2 to 11 min each on 16 vCPUs (AMD EPYC)."]}}